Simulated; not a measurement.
{"formula": "Bi2TeSe2", "space_group": "Immm", "property": "band gap", "method": {"name": "HSE06, without phonons or spin–orbit coupling, but for the values that name the coupling", "program": "dft", "known_error": "In our tests on 56 compounds of Tl, Pb or Bi, HSE06 without spin–orbit coupling missed the measured gap by 0.5 eV on average, and was usually too wide."}, "notes": ["The change that spin–orbit coupling makes to the gap is from HSE06 made self-consistent with it.", "In our tests on 16 gaps under 4 eV, HSE06 with the coupling was 0.2 eV narrower than measured on average, and it can be 1 eV narrower in an ionic crystal.", "Coordinates of k are in the reciprocal axes of the conventional cell."], "caution": "Some of these results are doubtful; see the notes after them.", "values": {"band_gap_eV": 0.68, "gap_type": "direct", "valence_top_at": "zone-boundary point k = (0.5, 0.5, 0)", "conduction_bottom_at": "zone-boundary point k = (0.5, 0.5, 0)", "least_direct_gap_eV": 0.68, "band_gap_with_spin_orbit_eV": 0.0}, "measured": ["Measured on Bi2TeSe2 (alloy, R-3m): band gap 0.25 eV (ARPES at 10-80 K)."], "structure": {"cell": {"a": 4.267, "b": 5.841, "c": 13.392}, "sites": [["Bi", "4i", 0, 0, 0.1681], ["Te", "2b", 0, 0.5, 0.5], ["Se", "4j", 0.5, 0, 0.3177]], "relaxed_in": "r²SCAN+rVV10", "starting_structure": "a calculated one from the Alexandria database"}, "ground_state": {"method": "r²SCAN+rVV10", "program": "dft", "energy_above_hull_meV_per_atom": 110, "band_gap_eV": 0.48, "band_gap_with_spin_orbit_eV": 0.0, "magnetic_order": "none"}, "notes_on_the_results": {"notes": ["With the coupling, any gap is under 0.05 eV.", "The remaining notes are on the crystal's structure and ground state.", "Another structure of this formula, one from the Materials Project in space group R3m, lies 109 meV per atom below the crystal."]}, "run_times": {"this_property": ["HSE06 single point with band energies, 2 runs (5 atoms): 15 s (72 k-points, bands at 6 k-points) and 22 s (135 k-points, bands at 9 k-points) on 16 vCPUs (AMD EPYC).", "HSE06+SOC single point with band energies (5 atoms, 72 k-points, bands at 1 k-point): 2.6 min on 16 vCPUs (AMD EPYC).", "Together these used 51 vCPU-minutes."]}}